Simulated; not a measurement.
{"formula": "CsGeB3O7", "space_group": "Pna2_1", "property": "relaxed structure and ground state", "method": {"name": "revPBE+D3", "program": "dft", "in_general": "The crystal is relaxed with density functional theory in a plane-wave PAW code, using revPBE+D3, with spin. That is revPBE, a GGA functional, with the D3(BJ) correction for dispersion forces. DFT starts from a learned potential's guess (PET-MAD or PET-OMat) where that lies near the starting structure, and from the starting structure too where the guess goes far. A few collinear magnetic orders are tried wherever a moment survives, and the relaxation keeps the starting symmetry unless such an order lowers it. All this is at 0 K, for perfectly ordered crystals, without zero-point energy, spin–orbit coupling or a Hubbard U."}, "values": {"volume_Å3_per_atom": 14.14, "density_g_per_cm3": 3.42, "formation_energy_eV_per_atom": -2.168, "band_gap_eV": 4.75, "least_direct_gap_eV": 4.75, "magnetic_order": "none"}, "structure": {"cell": {"a": 9.688, "b": 9.914, "c": 7.067}, "sites": [["Cs", "4a", 0.0054, 0.17, 0], ["Ge", "4a", 0.2239, 0.3875, 0.4886], ["B", "4a", 0.043, 0.7189, 0.9541], ["B", "4a", 0.1499, 0.5644, 0.1933], ["B", "4a", 0.1714, 0.5085, 0.8631], ["O", "4a", 0.0743, 0.6753, 0.1493], ["O", "4a", 0.0938, 0.6166, 0.8133], ["O", "4a", 0.1066, 0.8518, 0.9152], ["O", "4a", 0.1071, 0.2588, 0.4305], ["O", "4a", 0.1821, 0.5466, 0.3827], ["O", "4a", 0.1975, 0.4758, 0.0545], ["O", "4a", 0.2326, 0.4193, 0.7382]], "relaxed_in": "revPBE+D3", "starting_structure": "a measured one from the Crystallography Open Database", "before_relaxation": {"space_group": "Pna2_1", "cell": {"a": 9.542, "b": 9.823, "c": 7.009}, "sites": [["Cs", "4a", 0.0035, 0.173, 0], ["Ge", "4a", 0.2301, 0.3904, 0.4883], ["B", "4a", 0.0394, 0.7178, 0.9548], ["B", "4a", 0.1524, 0.5646, 0.1914], ["B", "4a", 0.1749, 0.5109, 0.8611], ["O", "4a", 0.0742, 0.6744, 0.1482], ["O", "4a", 0.0919, 0.6163, 0.8131], ["O", "4a", 0.1014, 0.8522, 0.9145], ["O", "4a", 0.1125, 0.2635, 0.432], ["O", "4a", 0.1875, 0.5469, 0.3796], ["O", "4a", 0.2008, 0.4781, 0.0514], ["O", "4a", 0.2386, 0.4247, 0.7342]]}}, "measured": ["Measured at an unlisted temperature: a = 9.542 Å, b = 9.823 Å and c = 7.009 Å (Kong et al., Inorganic Chemistry, 2008; COD 4306484). The relaxed volume is 3.3% larger. In the measured cell, the relaxed fractional coordinates put every atom within 0.09 Å of its measured place."], "notes_on_the_results": {"notes": ["Relaxed CsGeB₃O₇: space group Pna2_1, 48 atoms in the primitive cell, 14.14 Å³ per atom, 3.42 g/cm³", "Neighbours: Cs has 12 O at 3.01 to 3.93 Å and 1 Ge at 3.84 Å [2 more O at 4.24 to 4.28 Å]. Ge has 4 O (1 at 1.75, 1 at 1.76 and 2 at 1.79 Å) [GeO₄ tetrahedron, angles 105 to 113°]. B1 has 4 O (3 at 1.48 and 1 at 1.50 Å). B2 and B3 have 3 O at 1.36 to 1.41 Å. O1 and O2 have 2 B at 1.36 to 1.50 Å (123 to 124° apart) and 1 Cs at 3.01 to 3.21 Å. O3 and O5 have 1 B at 1.39 to 1.48 Å, 1 Ge at 1.76 to 1.79 Å (B–O–Ge 121 to 124°) and 2 Cs at 3.14 to 3.45 Å. O4 has 1 B at 1.48 Å, 1 Ge at 1.75 Å (B–O–Ge 120°) and 1 Cs at 3.32 Å. O6 has 2 B at 1.40 and 1.41 Å (118° apart) and 2 Cs at 3.34 and 3.58 Å. O7 has 1 B at 1.38 Å, 1 Ge at 1.79 Å (B–O–Ge 136°) and 3 Cs (1 at 3.35, 1 at 3.79 and 1 at 3.93 Å). The shortest Cs–B distance is 3.43 Å.", "Formation energy: −2.168 eV per atom, from bcc Cs (space group Im-3m), Ge (space group Fd-3m), α-rhombohedral B (space group R-3m) and O₂ molecules.", "Magnetism: no moments survive from a start with parallel spins.", "Band gap (revPBE+D3): 4.75 eV, direct, at Γ."]}, "run_times": {"this_calculation": ["The learned potential PET-MAD, first guess at the structure, which DFT may not use (48 atoms): 22 s on 4 vCPUs (AMD EPYC).", "revPBE+D3 single point (48 atoms, 16 k-points, spin-polarised): 1.8 min on 4 vCPUs (Intel Xeon).", "revPBE+D3 single point (48 atoms, 72 k-points): 34 s on 16 vCPUs (AMD EPYC).", "revPBE+D3 relaxation (48 atoms, 16 k-points, 7 steps): 14 s on 16 vCPUs (AMD EPYC).", "revPBE+D3 single point with band energies (48 atoms, 16 k-points, bands at 47 k-points): 43 s on 16 vCPUs (Intel Xeon).", "revPBE+D3 single point with band energies (48 atoms, 16 k-points, bands at 4 k-points): 1.8 min on 4 vCPUs (Intel Xeon).", "s-dftd3, D3 dispersion energies at several volumes (48 atoms): 1 s on 4 vCPUs (AMD EPYC).", "Together these used 40 vCPU-minutes."]}}